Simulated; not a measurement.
{"formula": "Mg2IrSi2", "space_group": "C2/m", "property": "orbital make-up of the electronic states", "method": {"name": "r²SCAN, with Löwdin's projections of the states", "program": "our DFT code", "known_error": "In our tests on 61 crystals, our DFT code and VASP agreed within 0.05 eV on a centre and 1 point on a share nine times in ten, but another choice of orbitals often changes a share by 10 to 60% of itself, and typically moves a centre by 0.1 eV, or by 0.3 for an early metal's d and 0.7 for a metal's p."}, "notes": ["Our DFT code projects the states on free atoms' orbitals, made orthogonal by Löwdin's method, and our own script averages over energy, so counts and shares are approximate.", "A shell's centre is the mean energy of the middle 80% of its filled states, over all its element's atoms, and its marks are the means around their 10% and 90% points. Its count includes its share of the bonds, so a formally empty shell has one too.", "Energies are from the Fermi level, and states are counted down to −12 eV, or −17 for Si 3p. A shell may have gaps between its marks, so its centre is a mean and needn't be a level. Weight in a distant band can pull a mark far out, and the centre too.", "Densities of states are of both spins, and are converged to about 5%, except beside narrow peaks and in dips. Those at the Fermi level are averaged over about 0.1 eV, so beside a steep edge they take in its tail.", "The rest of the states lies in shells that aren't named, such as most elements' outer s, or in no orbital, as between the atoms. Most metals' empty p shells aren't projected on, so their neighbours' counts and shares take in part of that weight.", "These states are calculated without spin–orbit coupling, which would split Ir 5d."], "caution": "The crystal's structure or ground state is in some doubt; see the notes after the results.", "values": {"filled_shells": {"Ir 5d": {"electrons_per_atom": 8.3, "centre_eV": -3.61, "lower_mark_eV": -6.0, "upper_mark_eV": -1.4}, "Si 3p": {"electrons_per_atom": 3.4, "centre_eV": -3.86, "lower_mark_eV": -7.3, "upper_mark_eV": -0.9}}, "states_at_the_fermi_level_per_eV_per_atom": 0.26, "mean_states_per_eV_per_atom_in_ranges_from_the_fermi_level": {"−1.5 to 0 eV": 0.37, "−0.3 to 0 eV": 0.29, "0 to 0.3 eV": 0.24, "0 to 1.5 eV": 0.24}, "shares_at_the_fermi_level_percent": {"Si 3p": 49, "Ir 5d": 26, "the rest": 26}, "states_at_the_fermi_level_per_eV_per_atom_of_its_element": {"Ir 5d": 0.33, "Si 3p": 0.31}}, "structure": {"cell": {"a": 9.833, "b": 4.065, "c": 9.492, "beta": 117.89}, "sites": [["Mg", "4i", 0.006, 0, 0.1813], ["Mg", "4i", 0.1929, 0, 0.6087], ["Ir", "4i", 0.2734, 0, 0.1372], ["Si", "4i", 0.3639, 0, 0.9428], ["Si", "4i", 0.4889, 0, 0.618]], "relaxed_in": "r²SCAN", "starting_structure": "a calculated one from the Open Quantum Materials Database"}, "ground_state": {"method": "r²SCAN", "program": "our DFT code", "energy_above_hull_meV_per_atom": 22, "magnetic_order": "none"}, "notes_on_the_results": {"notes": ["Within 1.5 eV of the Fermi level the density of states, per eV and atom and averaged over about 0.1 eV, is highest (0.53) at the lower end of that range. Within 1.5 eV of the Fermi level it is lowest (0.17) at +0.40 eV.", "The remaining notes are on the crystal's structure and ground state.", "Another structure of this formula, one from OQMD in space group P4/mbm, lies 13 meV per atom below the crystal."]}, "run_times": {"this_property": ["Our DFT code, r²SCAN single point with density of states (10 atoms, 10×10×10 k-mesh, 18×18×18 k-mesh for the density of states): 89 s on 16 vCPUs (Intel Xeon)."]}}